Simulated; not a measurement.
{"formula": "FrOH·H2O", "space_group": "Amm2", "property": "electric field gradients and quadrupole couplings", "method": {"name": "r²SCAN", "program": "dft", "known_error": "In our tests on 74 crystals, 83 quadrupole couplings of various elements lay typically 10% from the measured ones, and within 25% four times in five, though small ones can be far off."}, "notes": ["The gradients are for atoms at rest. Vzz is the tensor's principal value of largest size. A coupling is the size of eQVzz/h, for the isotope's tabulated quadrupole moment Q (Stone, IAEA, INDC(NDS)-0833, 2021). A site's number counts its element's sites in the structure's order.", "We haven't compared a gradient at Fr with measurement, so the known error doesn't cover it.", "Our tests had no ²H. Where water or a CH₃, NH₃ or NH₄ group turns, a measured coupling is an average, and can be far smaller.", "The values leave out spin–orbit coupling.", "The remaining notes are on the crystal's structure and ground state.", "Nearly all the compounds of Fr from which the hull is built are copies of like elements' compounds, so a missing competing phase is likelier than usual.", "The gap in r²SCAN is typically 20 to 30% too narrow, by our tests."], "caution": "Some of these results are doubtful; see the notes after them.", "structure": {"cell": {"a": 4.381, "b": 4.485, "c": 8.214}, "sites": [["Fr", "2a", 0, 0, 0], ["O", "2b", 0.5, 0, 0.3021], ["O", "2b", 0.5, 0, 0.6497], ["H", "2b", 0.5, 0, 0.42], ["H", "4e", 0.5, 0.1859, 0.7205]], "relaxed_in": "r²SCAN", "starting_structure": "a guess, made by putting other elements into another crystal's structure, with its cell estimated from like compounds, by learned potentials and a fit to DFT's volumes"}, "values": {"sites": {"Fr": {"Vzz_1e21_V_per_m2": -3.38, "asymmetry": 0.83}, "O1": {"Vzz_1e21_V_per_m2": 11.2, "asymmetry": 0.36, "Vzz_axis": "along c (towards a neighbouring H)", "isotope": "17O", "quadrupole_coupling_size_MHz": 6.96, "highest_NQR_line_MHz": 2.04}, "O2": {"Vzz_1e21_V_per_m2": -10.2, "asymmetry": 0.89, "Vzz_axis": "along a", "isotope": "17O", "quadrupole_coupling_size_MHz": 6.34, "highest_NQR_line_MHz": 1.71}, "H1": {"Vzz_1e21_V_per_m2": 4.01, "asymmetry": 0.04, "isotope": "2H", "quadrupole_coupling_size_MHz": 0.277, "highest_NQR_line_MHz": 0.211}, "H2": {"Vzz_1e21_V_per_m2": 2.1, "asymmetry": 0.19, "isotope": "2H", "quadrupole_coupling_size_MHz": 0.145, "highest_NQR_line_MHz": 0.116}}}, "ground_state": {"method": "r²SCAN", "program": "dft", "energy_above_hull_meV_per_atom": 0, "magnetic_order": "none"}, "notes_on_the_results": {"notes": ["By Löwdin's projections, O1's p orbital along the axis of Vzz holds 1.52 electrons, and the two across it 1.84 each on average; O2's p orbital along the axis of Vzz holds 1.94 electrons, and the two across it 1.61 each on average. These counts move charge from anions to cations, so they compare only between sites with like neighbours, and to about 0.03 electron. In our tests such counts followed large changes of a gradient, but not always those of about 10%.", "Where the asymmetry is near 1, Vzz's sign and axis say little."]}, "run_times": {"this_property": ["r²SCAN single point with electric field gradients (6 atoms, 432 k-points): 5 s on 4 vCPUs (AMD EPYC).", "r²SCAN single point (6 atoms, 432 k-points): 8 s on 4 vCPUs (AMD EPYC).", "Together these used 52 vCPU-seconds."]}}